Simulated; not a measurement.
{"material": "Al0.67Sc0.33N with Y on 8.33% of the cation sites, as a (0001) film at -1% biaxial strain", "series": ["Wurtzites with 4 Y on cation sites, in a cell of 48 formula units, as a film at -1% strain: the host changes", "Al0.67Sc0.33N with 4 X on cation sites, in a cell of 48 formula units, as a film at -1% strain: the element X changes", "Al0.67Sc0.33N with 4 Y on cation sites, in a cell of 48 formula units, as a film: the strain changes", "Al0.67Sc0.33N with n Y on cation sites, in a cell of 48 formula units, as a film at -1% strain: the number n changes"], "method": "Plane-wave PAW DFT in our DFT code, with static nuclei, in a neutral periodic cell of 48 formula units, Al28Sc16Y4N48. Structures were searched with the learned potential PET-MAD, which also proposed the steps, and relaxed on r²SCAN+rVV10's forces at the k-point (¼, ¼, ¼). Values in r²SCAN, PBEsol and LDA are each relaxed again in that functional, on its own lattice, and HSE06's are single points on the r²SCAN+rVV10 structures. Energies, gaps and charges are taken on four k-points that include Γ, after a search for lower electronic states, which also tries spin in the main method, and in the others if the gap is narrow. A gap is between the last filled and the first empty level there, a defect's included. The smooth cutoff is centred at 570 eV, or 510 eV in HSE06. The film is a bulk cell with no surfaces, whose plane is held at this strain from the same composition's stress-free wurtzite phase (positive is tensile). Its height is free. The cations are in one fixed quasi-random arrangement. Coordinations are Hoppe's effective ones, with their weighted bond lengths. The dopants' and vacancies' sites aren't searched again in the reversed state, so it can differ in energy. Uniform reversal is a climbing elastic band on which the columns of atoms along c are held in step. The atoms are otherwise free. A barrier is its top over the starting state. That top wasn't tested for a second unstable direction, so a lower way may lie beside it. The polarisation is half the charge that a reversal moves along c, by Berry phases. Those phases, and the images' and the reversed state's energies, are at (¼, ¼, ¼). The steepest slope is the field along c at which the band's own path would run downhill throughout. Nothing is relaxed in a field, so it only estimates the intrinsic coercive field. Real films switch by nuclei and moving walls, at lower fields. The free path holds no atoms, and its barrier depends on the cell's size. It was searched with PET-MAD, on which its way between the saddles rests. The other methods have only the saddle that is highest in the main one.", "known_errors": ["The checks against measurements give mean differences, for r²SCAN+rVV10 unless another method is named. Our marks were set beforehand. A value's is in brackets, and changes between compositions or stresses have to be within 50% of their size, with 80% going the right way.", "The polarisation, against the remanent one of AlScN, AlBN, AlYN, AlGdN, GaScN and ZnMgO films: 7% off on 15 values (mark 10%); the changes are 37% off; 6 of 6 go the right way. This met our marks.", "The steepest slope of a uniform reversal's energy against its polarisation, in stress-free cells, against alloy films' coercive fields: 4.0 times as large on 9 values (mark 50%). This missed our marks. In clamped AlScN it's 6 times. Films switch by nuclei and moving walls.", "That slope's relative changes, against those of coercive fields: the changes are 39% off; 12 of 14 go the right way. This met our marks.", "Barriers have no measured values. Other dopants weren't checked, nor the effects of vacancies.", "VASP's r²SCAN+rVV10 differs by 1% on 6 barriers (of 228 meV per formula unit on average).", "In undoped crystals, on 24 barriers (of 409 meV per formula unit on average), the differences from the RPA are 3% for r²SCAN+rVV10, 4% for r²SCAN, 8% for PBEsol, 4% for LDA and 2% for HSE06.", "The free path is searched twice, the second time harder, and the lower sound one is kept. ", "Our DFT code warns that the Berry phases' mesh is coarse, but 2×2×4 k-points changed 7 polarisations by 0.2% at most.", "Another quasi-random arrangement of the dopants changed 12 uniform barriers by 4% on average, and 19 meV per formula unit at most."], "starting_state": {"r²SCAN+rVV10": {"a_A": 3.293, "c_A": 5.088, "c_over_a": 1.545, "mean_u": 0.3939, "least_and_most_buckling_of_a_column_A": [0.3, 0.68], "volume_per_cation_site_A3": 23.9, "by_element": {"Al": {"coordination": 4.0, "bond_A": 1.909, "bader_charge_e": 2.49}, "Sc": {"coordination": 4.0, "bond_A": 2.079, "bader_charge_e": 1.87}, "Y": {"coordination": 4.1, "bond_A": 2.206, "bader_charge_e": 1.96}, "N": {"coordination": 3.7, "bond_A": 1.963, "bader_charge_e": -2.24}}, "mean_stress_in_the_plane_GPa": -2.6}, "gap_eV": {"r²SCAN+rVV10": 3.51, "HSE06": 4.37}}, "uniform_reversal": {"by the layered hexagonal structure": {"motion": "Each buckled layer flattens, and buckles the other way.", "barrier_meV_per_formula_unit": {"r²SCAN+rVV10": 288.7, "r²SCAN": 299.2, "PBEsol": 241.5, "LDA": 237.1, "HSE06": 284.6}, "polarisation_uC_per_cm2": {"r²SCAN+rVV10": 108.4, "r²SCAN": 109.1, "PBEsol": 106.4, "LDA": 106.6}, "steepest_slope_as_a_field_there_and_back_MV_per_cm": {"r²SCAN+rVV10": [25.7, 25.8], "r²SCAN": [26.1, 26.4], "PBEsol": [22.3, 22.4], "LDA": [22.6, 22.8]}, "reversed_state's_energy_meV_per_formula_unit": {"r²SCAN+rVV10": 5.3, "r²SCAN": 5.1, "PBEsol": 4.7, "LDA": 5.2}, "r²SCAN+rVV10": {"anions'_mean_travel_against_the_cations_A": 1.081, "effective_charge_of_an_anion_over_that_travel_e": -2.99, "images": {"charge_switched_uC_per_cm2": [0.0, 5.9, 15.5, 30.5, 51.9, 78.3, 108.8, 137.2, 163.3, 184.7, 200.2, 210.3, 216.8], "energy_meV_per_formula_unit": [0.0, 11.1, 45.1, 102.2, 179.2, 254.2, 288.1, 259.4, 189.0, 113.1, 53.7, 17.1, 5.3], "largest_force_left_eV_per_A": 0.03}}, "top": {"r²SCAN+rVV10": {"a_A": 3.293, "c_A": 4.62, "c_over_a": 1.403, "mean_u": 0.5006, "least_and_most_buckling_of_a_column_A": [-0.01, 0.01], "volume_per_cation_site_A3": 21.7, "by_element": {"Al": {"coordination": 3.4, "bond_A": 1.847, "bader_charge_e": 2.51}, "Sc": {"coordination": 4.1, "bond_A": 2.036, "bader_charge_e": 1.85}, "Y": {"coordination": 4.4, "bond_A": 2.162, "bader_charge_e": 1.91}, "N": {"coordination": 3.4, "bond_A": 1.912, "bader_charge_e": -2.24}}, "mean_stress_in_the_plane_GPa": -28.4}, "gap_eV": {"r²SCAN+rVV10": 1.49, "HSE06": 2.2}}}}, "lowest_free_path_found": {"search": "PET-MAD relaxed 10 paths, towards 1 reversed state. The one that was kept, by its r²SCAN+rVV10 top, began as the route by the layered hexagonal structure, taken by single columns. It has 21 high summits in PET-MAD, of which r²SCAN+rVV10 refined 1.", "barrier_meV_per_formula_unit": {"r²SCAN+rVV10": 70.1, "r²SCAN": 66.7, "PBEsol": 66.9, "LDA": 70.0, "HSE06": 65.8}, "r²SCAN+rVV10": {"barrier_eV_per_cell": 3.36, "barrier_over_the_lowest_uniform_one": 0.24, "columns_at_the_top": {"under a fifth of the way": 10, "on their way": 1, "over four fifths of the way": 13}}, "top": {"r²SCAN+rVV10": {"a_A": 3.293, "c_A": 5.166, "c_over_a": 1.568, "mean_u": 0.5145, "least_and_most_buckling_of_a_column_A": [-0.72, 0.73], "volume_per_cation_site_A3": 24.26, "by_element": {"Al": {"coordination": 3.9, "bond_A": 1.904, "bader_charge_e": 2.49}, "Sc": {"coordination": 4.0, "bond_A": 2.076, "bader_charge_e": 1.87}, "Y": {"coordination": 4.0, "bond_A": 2.215, "bader_charge_e": 1.97}, "N": {"coordination": 3.7, "bond_A": 1.959, "bader_charge_e": -2.24}}, "mean_stress_in_the_plane_GPa": -2.9}, "gap_eV": {"r²SCAN+rVV10": 3.26, "HSE06": 4.09}}}, "changes": {"from": "Al0.67Sc0.33N with Y on 8.33% of the cation sites, as a (0001) film at 0% biaxial strain", "the barrier to uniform reversal by the layered hexagonal structure, in meV per formula unit": {"r²SCAN+rVV10": 65.4, "r²SCAN": 64.8, "PBEsol": 62.2, "LDA": 63.6, "HSE06": 64.3, "methods_agree_on_the_sign": "yes"}, "the barrier on the lowest free path found, in meV per formula unit": {"r²SCAN+rVV10": 2.5, "r²SCAN": 1.3, "PBEsol": 5.3, "LDA": 6.4, "HSE06": 2.8, "methods_agree_on_the_sign": "too close to tell"}, "the polarisation that reverses by the layered hexagonal structure, in μC/cm²": {"r²SCAN+rVV10": 6.9, "r²SCAN": 6.6, "PBEsol": 7.5, "LDA": 7.9, "methods_agree_on_the_sign": "yes"}}, "r²SCAN+rVV10_structure_at_the_top_by_the_layered_hexagonal_structure": {"cell_A": [[9.88, 0.0, 0.0], [0.0, 11.408, 0.0], [0.0, 0.0, 9.241]], "fractional_positions": {"Al": "0.0006 0.0112 0.9770; 0.1633 0.2439 0.9779; 0.0016 0.1577 0.2425; 0.9929 0.9998 0.4689; 0.1626 0.2431 0.4696; 0.9960 0.1499 0.7038; 0.1650 0.9278 0.2324; 0.9910 0.4971 0.4678; 0.9920 0.6766 0.7219; 0.1595 0.9205 0.7145; 0.3371 0.1677 0.2252; 0.5035 0.4091 0.2317; 0.5082 0.2476 0.4747; 0.3330 0.4981 0.9748; 0.4959 0.7536 0.9693; 0.4985 0.9248 0.2284; 0.5078 0.7557 0.4785; 0.5013 0.9183 0.7183; 0.8426 0.2333 0.9801; 0.6644 0.1617 0.2317; 0.6670 0.9991 0.4715; 0.8313 0.2375 0.4668; 0.6706 0.1536 0.7173; 0.8298 0.9331 0.2299; 0.6714 0.5042 0.4685; 0.8283 0.7577 0.4788; 0.6717 0.6809 0.7166; 0.8319 0.9246 0.7130", "Sc": "0.1711 0.4028 0.2255; 0.0021 0.4947 0.9792; 0.1688 0.7563 0.9683; 0.1629 0.7537 0.4783; 0.3246 0.0000 0.9760; 0.5051 0.2493 0.9757; 0.3361 0.0032 0.4706; 0.3351 0.1632 0.7225; 0.5085 0.4166 0.7143; 0.3413 0.6691 0.2241; 0.3385 0.4963 0.4686; 0.3401 0.6746 0.7208; 0.6628 0.9982 0.9749; 0.8281 0.3981 0.2278; 0.8342 0.7696 0.9652; 0.6626 0.6781 0.2319", "Y": "0.1607 0.4105 0.7208; 0.9948 0.6743 0.2265; 0.8286 0.4023 0.7194; 0.6678 0.5091 0.9779", "N": "0.9984 0.9988 0.2343; 0.1672 0.2281 0.2341; 0.9991 0.1619 0.4670; 0.1500 0.4086 0.4682; 0.9975 0.9936 0.7119; 0.1508 0.2264 0.7145; 0.0056 0.1670 0.9800; 0.1801 0.4059 0.9803; 0.9975 0.4885 0.2194; 0.1787 0.7701 0.2247; 0.9821 0.6614 0.4772; 0.1550 0.9270 0.4710; 0.9915 0.5205 0.7266; 0.1537 0.7591 0.7203; 0.9973 0.6685 0.9705; 0.1486 0.9258 0.9756; 0.3343 0.0059 0.2282; 0.5023 0.2467 0.2267; 0.3377 0.1825 0.4765; 0.5196 0.4084 0.4753; 0.3311 0.9854 0.7207; 0.5201 0.2409 0.7245; 0.3245 0.1731 0.9728; 0.4856 0.4187 0.9728; 0.3462 0.4906 0.2354; 0.4980 0.7698 0.2332; 0.3463 0.6746 0.4747; 0.5118 0.9157 0.4745; 0.3403 0.5041 0.7110; 0.5151 0.7613 0.7140; 0.3453 0.6588 0.9716; 0.4896 0.9080 0.9726; 0.6610 0.0022 0.2264; 0.8340 0.2240 0.2406; 0.6641 0.1603 0.4670; 0.8307 0.4084 0.4680; 0.6637 0.9954 0.7208; 0.8343 0.2159 0.7073; 0.6806 0.1682 0.9823; 0.8400 0.3905 0.9790; 0.6578 0.4971 0.2317; 0.8220 0.7783 0.2258; 0.6696 0.6702 0.4722; 0.8298 0.9214 0.4759; 0.6655 0.5240 0.7155; 0.8328 0.7625 0.7176; 0.6588 0.6922 0.9744; 0.8449 0.9390 0.9694"}}, "run_times": ["one route's r²SCAN+rVV10 relaxations and elastic bands in our DFT code, with starts and steps from PET-MAD (96 atoms): 508 s on 8 vCPUs (AMD EPYC).", "a search for paths with PET-MAD, and its r²SCAN+rVV10 saddles in our DFT code, 2 runs (96 atoms): 1,835 to 4,769 s each on 16 vCPUs (AMD EPYC, Intel Xeon).", "r²SCAN+rVV10 single points in our DFT code, with a search for lower electronic states and Bader charges (96 atoms): 1,269 s on 8 vCPUs (Intel Xeon).", "the phases, bands and saddle relaxed again in r²SCAN, in our DFT code, with steps from PET-MAD (96 atoms): 455 s on 8 vCPUs (Intel Xeon).", "r²SCAN single points in our DFT code, with a search for lower electronic states (96 atoms): 533 s on 8 vCPUs (Intel Xeon).", "the phases, bands and saddle relaxed again in PBEsol, in our DFT code, with steps from PET-MAD (96 atoms): 1,117 s on 8 vCPUs (Intel Xeon).", "PBEsol single points in our DFT code, with a search for lower electronic states (96 atoms): 95 s on 8 vCPUs (Intel Xeon).", "the phases, bands and saddle relaxed again in LDA, in our DFT code, with steps from PET-MAD (96 atoms): 358 s on 8 vCPUs (AMD EPYC).", "LDA single points in our DFT code, with a search for lower electronic states (96 atoms): 118 s on 8 vCPUs (Intel Xeon).", "HSE06 single points in our DFT code, with a search for lower electronic states (96 atoms): 27 s on one H100.", "r²SCAN+rVV10 single points in our DFT code, with a search for lower electronic states and Berry phases (96 atoms): 578 s on 8 vCPUs (Intel Xeon).", "r²SCAN single points in our DFT code, with a search for lower electronic states and Berry phases (96 atoms): 634 s on 8 vCPUs (Intel Xeon).", "PBEsol single points in our DFT code, with a search for lower electronic states and Berry phases (96 atoms): 185 s on 8 vCPUs (Intel Xeon).", "LDA single points in our DFT code, with a search for lower electronic states and Berry phases (96 atoms): 82 s on 8 vCPUs (AMD EPYC)."]}